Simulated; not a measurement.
{"formula": "ScInTeO6", "space_group": "P-31c", "property": "electric field gradients and quadrupole couplings", "method": {"name": "r²SCAN", "program": "dft", "known_error": "In our tests on 74 crystals, 83 quadrupole couplings of various elements lay typically 10% from the measured ones, and within 25% four times in five, though small ones can be far off."}, "notes": ["The gradients are for atoms at rest. Vzz is the tensor's principal value of largest size. A coupling is the size of eQVzz/h, for the isotope's tabulated quadrupole moment Q (Stone, IAEA, INDC(NDS)-0833, 2021).", "Spin–orbit coupling is left out, which can move the gradients at and beside In and Te. In our tests it moved some heavy elements' by next to nothing, and Bi's in Bi₂Se₃ by over half.", "The remaining notes are on the crystal's structure and ground state.", "The gap in r²SCAN is typically 20 to 30% too narrow, by our tests."], "values": {"sites": {"Sc": {"Vzz_1e21_V_per_m2": 3.19, "asymmetry": 0.0, "isotope": "45Sc", "quadrupole_coupling_size_MHz": 17.0, "highest_NQR_line_MHz": 3.64}, "In": {"Vzz_1e21_V_per_m2": 0.99, "asymmetry": 0.0, "Vzz_axis": "along c", "isotope": "115In", "quadrupole_coupling_size_MHz": 18.5, "highest_NQR_line_MHz": 3.09}, "Te": {"Vzz_1e21_V_per_m2": 2.02, "asymmetry": 0.0}, "O": {"Vzz_1e21_V_per_m2": 11.6, "asymmetry": 0.58, "isotope": "17O", "quadrupole_coupling_size_MHz": 7.19, "highest_NQR_line_MHz": 2.04}}}, "structure": {"cell": {"a": 5.261, "c": 9.054}, "sites": [["Sc", "2c", "1/3", "2/3", 0.25], ["In", "2b", 0, 0, 0], ["Te", "2d", "2/3", "1/3", 0.25], ["O", "12i", 0.0244, 0.363, 0.633]], "relaxed_in": "r²SCAN", "starting_structure": "a calculated one from the Alexandria database"}, "ground_state": {"method": "r²SCAN", "program": "dft", "energy_above_hull_meV_per_atom": 72, "magnetic_order": "none"}, "notes_on_the_results": {"notes": ["By Löwdin's projections, In's p orbital along the axis of Vzz holds 0.38 electrons, and the two across it 0.39 each on average. These counts move charge from anions to cations, so they compare only between sites with like neighbours, and to about 0.03 electron. In our tests an imbalance of under 0.2 electron followed the gradient poorly."]}, "run_times": {"this_property": ["r²SCAN single point with electric field gradients (18 atoms, 196 k-points): 12 s on 4 vCPUs (AMD EPYC).", "r²SCAN single point (18 atoms, 196 k-points): 17 s on 4 vCPUs (AMD EPYC).", "Together these used 1.9 vCPU-minutes."]}}